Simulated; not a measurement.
{"formula": "MnGaAl2", "space_group": "I4/mmm", "property": "relaxed structure and formation energy", "method": {"name": "r²SCAN", "program": "dft", "known_error": "On magnetic metals in our tests, it missed measured formation enthalpies by 0.08 eV per atom and volumes by 2% on average. Its competing phases and elements may have used any of our builds. Put on one zero, their energies agreed within 0.13 meV per atom in nine of ten, but about one magnetic run in fifty ended in another state."}, "notes": ["A learned potential took the relaxation's first steps, and DFT finished it. No distortion of lower symmetry was looked for, except any that an order of spins or orbitals brings, so the crystal may be unstable against one.", "The hull is built from a list of measured and predicted phases of these elements, in the same method. Most of those were relaxed by a learned potential and then loosely by DFT, which in a few left the potential's cell as it was.", "In our tests the cohesive energies of 22 transition metals missed by 0.4 eV per atom on average, and a compound carries its elements' errors in proportion.", "The states at the Fermi level are averaged over about 0.1 eV.", "Our list of phases has no other structure of this formula, so none was compared.", "r²SCAN can give a metal moments that are too large, or that the real one lacks, and can choose the wrong order."], "structure": {"cell": {"a": 3.845, "c": 7.919}, "sites": [["Mn", "2a", 0, 0, 0], ["Ga", "2b", 0, 0, 0.5], ["Al", "4d", 0, 0.5, 0.25]], "relaxed_in": "r²SCAN", "before_relaxation": {"source": "a calculated one from the Alexandria database", "space_group": "I4/mmm", "cell": {"a": 3.784, "c": 7.957}, "sites": [["Mn", "2a", 0, 0, 0], ["Ga", "2b", 0, 0, 0.5], ["Al", "4d", 0, 0.5, 0.25]]}}, "values": {"formation_energy_eV_per_atom": -0.181, "energy_above_hull_meV_per_atom": 23, "cohesive_energy_eV_per_atom": 3.49, "band_gap_eV": 0.0, "states_at_fermi_level_per_eV_per_atom": 0.33, "unenhanced_sommerfeld_coefficient_mJ_per_K2_per_mol_of_atoms": 0.77, "density_g_per_cm3": 5.07, "volume_Å3_per_atom": 14.64, "magnetic_order": "antiferromagnetic", "kind_of_order_is_decided_in_this_method": true, "net_moment_μB_per_formula_unit": 0.0, "dimensions_of_bonding": 3, "is_polar": false, "nearest_neighbours_Å": {"Al–Al": 2.72, "Mn–Ga": 2.72}, "neighbours": {"Mn": "4 Ga at 2.72 Å and 8 Al at 2.76 Å [cuboctahedron]", "Ga": "4 Mn at 2.72 Å and 8 Al at 2.76 Å [cuboctahedron]", "Al": "4 Al at 2.72 Å, 4 Mn at 2.76 Å and 4 Ga at 2.76 Å [cuboctahedron]"}, "shortest_distances_of_other_pairs_Å": {"Mn–Mn": 3.85, "Ga–Ga": 3.85}, "lowest_mixture_of_other_formulas": [{"formula": "Mn3Al10", "space_group": "P6_3/mmc", "share_of_atoms": 0.487, "formation_energy_eV_per_atom": -0.214, "structure_is_from": "the Materials Project"}, {"formula": "MnGa4", "space_group": "Im-3m", "share_of_atoms": 0.312, "formation_energy_eV_per_atom": -0.14, "structure_is_from": "the Materials Project"}, {"formula": "Mn3Al5", "space_group": "I4/mmm", "share_of_atoms": 0.2, "formation_energy_eV_per_atom": -0.283, "structure_is_from": "Alexandria"}], "energy_above_that_mixture_meV_per_atom": 23}, "notes_on_the_results": {"notes": ["The formation energy is relative to antiferromagnetic δ-Mn (lower in r²SCAN than its usual form), α-Ga and fcc Al."]}, "run_times": {"relaxation_and_ground_state": ["The learned potential PET-OMat, first guess at the structure, which DFT may not use (4 atoms): 8 s on 4 vCPUs (Intel Xeon).", "r²SCAN single point, 6 runs: from 5 s (4 atoms, 600 k-points, light settings) to 10 s (8 atoms, 300 k-points, spin-polarised, light settings) on 4 vCPUs, summing to 39 s.", "r²SCAN single point (8 atoms, 300 k-points, spin-polarised, light settings): 4 s on 16 vCPUs (AMD EPYC).", "r²SCAN relaxation, 2 runs (spin-polarised): 18 s (4 atoms, 800 k-points, 7 steps) and 19 s (8 atoms, 384 k-points, 6 steps) on 4 vCPUs (Intel Xeon Platinum 8488C).", "r²SCAN relaxation (4 atoms, 3,888 k-points, spin-polarised, 6 steps): 11 s on 16 vCPUs (Intel Xeon 6975P-C).", "r²SCAN single point with band energies (8 atoms, 810 k-points, bands at 175 k-points, spin-polarised): 15 s on 4 vCPUs (Intel Xeon 6975P-C).", "Together these used 11 vCPU-minutes."]}}